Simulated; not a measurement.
{"formula": "In2Te2S", "space_group": "I4_1md", "property": "Seebeck coefficient against doping and temperature", "of": {"carriers": "holes"}, "method": {"name": "Boltzmann equation at a constant relaxation time, on HSE06's bands with spin–orbit coupling, as our own script fitted them to its levels and r²SCAN's", "program": "The DFT code and BoltzTraP2 26.3.1", "known_error": "In our only tests with gaps over 1 eV in r²SCAN, on three oxides and TiCoSb, whose gaps reach 2.2 eV, it fell short of all 14 measured coefficients, typically by a third."}, "notes": ["BoltzTraP2 interpolated the bands from 235 k-points that symmetry leaves distinct, and misses further points near the edges by about 1 meV.", "Each mass is that of one parabolic band with as many holes and the same conductivity or Seebeck coefficient.", "While one sign of carrier conducts, the coefficient depends on how the relaxation time changes with energy, and not on its length. The second set of values has scattering in proportion to the density of states, which in doped crystals missed measurements by more, nearly always falling short, and sometimes had the wrong sign.", "Doping only moves the Fermi level in the static crystal's bands, which is crude at 10²¹ per cm³. Phonon drag and polarons are left out, and whether the crystal can be so doped or so heated isn't calculated.", "The remaining notes are on the crystal's structure and ground state.", "The gap in r²SCAN+rVV10 is typically 20 to 30% too narrow, by our tests."], "caution": "Some of these results are doubtful; see the notes after them.", "structure": {"cell": {"a": 7.837, "c": 12.942}, "sites": [["In", "8b", 0, 0.2445, 0], ["Te", "8b", 0, 0.2363, 0.2163], ["S", "4a", 0, 0, 0.6443]], "relaxed_in": "r²SCAN+rVV10", "starting_structure": "a calculated one from the Alexandria database"}, "values": {"net_doping_per_cm3": [1e+18, 1e+19, 1e+20, 1e+21], "seebeck_coefficient_microvolt_per_K": {"300 K": [454, 270, 143, 63], "600 K": [620, 425, 248, 99], "900 K": [691, 493, 301, 120]}, "seebeck_coefficient_with_scattering_by_density_of_states_microvolt_per_K": {"300 K": [343, 162, 49, 50], "600 K": [484, 291, 133, 91], "900 K": [583, 387, 212, 115]}, "seebeck_coefficient_by_axis_microvolt_per_K": {"a": {"300 K": [455, 271, 146, 64], "600 K": [625, 430, 252, 100], "900 K": [694, 497, 304, 121]}, "c": {"300 K": [434, 247, 102, -4], "600 K": [545, 348, 164, 12], "900 K": [598, 400, 207, 34]}}, "conductivity_over_relaxation_time_1e18_per_ohm_m_s": {"300 K": [0.058, 0.56, 5.0, 48], "600 K": [0.051, 0.51, 4.9, 47], "900 K": [0.048, 0.48, 4.8, 45]}, "conductivity_over_relaxation_time_by_axis_1e18_per_ohm_m_s": {"a": {"300 K": [0.081, 0.78, 7.1, 71], "600 K": [0.072, 0.72, 7.1, 69], "900 K": [0.07, 0.7, 6.9, 67]}, "c": {"300 K": [0.014, 0.13, 0.99, 2.4], "600 K": [0.0083, 0.081, 0.67, 2.2], "900 K": [0.0052, 0.052, 0.45, 1.9]}}, "undoped_seebeck_coefficient_microvolt_per_K": {"900 K": 164}, "undoped_seebeck_coefficient_with_scattering_by_density_of_states_microvolt_per_K": {"900 K": -369}, "undoped_seebeck_coefficient_by_axis_microvolt_per_K": {"a": {"900 K": 348}, "c": {"900 K": -892}}, "undoped_conductivity_over_relaxation_time_1e18_per_ohm_m_s": {"900 K": 9.4e-05}, "undoped_conductivity_over_relaxation_time_by_axis_1e18_per_ohm_m_s": {"a": {"900 K": 0.00012}, "c": {"900 K": 4.2e-05}}, "undoped_carriers_of_each_sign_per_cm3": {"900 K": 1100000000000000.0}, "fermi_level_below_the_valence_band_top_eV": {"300 K": [-0.06, 0.0, 0.09, 0.26], "600 K": [-0.2, -0.08, 0.05, 0.25], "900 K": [-0.38, -0.2, -0.01, 0.24]}, "conductivity_mass_in_electron_masses": {"300 K": [0.48, 0.5, 0.56, 0.59], "600 K": [0.55, 0.56, 0.57, 0.6], "900 K": [0.59, 0.59, 0.59, 0.63]}, "seebeck_mass_in_electron_masses": {"300 K": [0.73, 0.8, 1.2, 2.1], "600 K": [1.3, 1.4, 1.6, 1.8], "900 K": [1.5, 1.5, 1.6, 1.5]}, "highest_power_factor_over_relaxation_time_1e10_W_per_m_K2_s": {"300 K": 21, "600 K": 51, "900 K": 71}, "doping_at_that_power_factor_per_cm3": {"300 K": 7e+20, "600 K": 6e+20, "900 K": 6e+20}, "seebeck_coefficient_at_that_power_factor_microvolt_per_K": {"300 K": 81, "600 K": 133, "900 K": 163}, "with_a_coefficient_of_at_least_100_microvolt_per_K": {"highest_power_factor_over_relaxation_time_1e10_W_per_m_K2_s": {"300 K": 18}, "doping_at_that_power_factor_per_cm3": {"300 K": 4e+20}, "seebeck_coefficient_at_that_power_factor_microvolt_per_K": {"300 K": 101}}, "gap_of_these_bands_eV": 1.79}, "ground_state": {"method": "r²SCAN+rVV10", "program": "dft", "energy_above_hull_meV_per_atom": 126, "magnetic_order": "none"}, "notes_on_the_results": {"notes": ["The bands are r²SCAN's, corrected by a fit to HSE06's own levels at 35 k-points. Near the edges the fit misses a point that is left out of it by about 4 meV, on average.", "The bands have a gap of 1.79 eV, against a gap of 1.44 eV in r²SCAN with spin–orbit coupling.", "Within 0.3 eV of their top, the valence bands have maxima at Γ (one valley) and at Γ (one valley, 0.10 eV lower).", "The undoped values hang on the gap, and the coefficient above all on the assumption that electrons and holes have the same relaxation time. At 900 K the two sets disagree even in its sign, so the bands alone don't settle it. At 900 K they hold only for a perfect crystal, since a real one's defects can outnumber so few carriers. At 900 K the coefficient can be tens of μV/K off, since the sums count no state over 18 kT from the Fermi level. At 300 and 600 K the gap is too wide for the sums to give them.", "The values without an axis are for grains of all orientations side by side. It can conduct under 5% as well along c as it does at best, so the coefficient there is of little use.", "The highest power factor is sought among the dopings of 10¹⁷ to 10²¹ per cm³ that give the coefficient the carriers' own sign, and leave the Fermi level within 0.5 eV of the gap. At 300 K its coefficient is under 100 μV/K in size, so the carriers' own conduction of heat would leave a poor thermoelectric.", "The remaining notes are on the crystal's structure and ground state.", "Another structure of this formula, one from Alexandria in space group C2/m, lies 61 meV per atom below the crystal."]}, "run_times": {"this_property": ["r²SCAN single point, 2 runs (10 atoms): 10 s (3×3×3 k-mesh) and 19 s (5×5×5 k-mesh) on 4 vCPUs (AMD EPYC).", "r²SCAN single point with band energies, 2 runs (10 atoms, 3×3×3 k-mesh): 11 s (bands at 3 k-points) and 18 s (bands at 21 k-points) on 4 vCPUs (AMD EPYC).", "r²SCAN+SOC single point with band energies, 5 runs (10 atoms, 3×3×3 k-mesh): from 11 s (bands at 5 k-points) to 47 s (bands at 87 k-points) on 16 vCPUs (AMD EPYC), summing to 2.7 min.", "r²SCAN+SOC single point with band energies (10 atoms, 3×3×3 k-mesh, bands at 3 k-points): 23 s on 4 vCPUs (AMD EPYC).", "Gaussian-process model of a hybrid's correction to the bands, 3 runs: 2 s each on 4 vCPUs (Intel Xeon), summing to 6 s.", "HSE06+SOC single point with band energies, 3 runs (10 atoms, 16 k-points, light settings): from 89 s (bands at 9 k-points) to 4.2 min (bands at 12 k-points) on 32 vCPUs, summing to 7.2 min.", "BoltzTraP2, band interpolation and Boltzmann transport (10 atoms, 14 bands, 235 irreducible k-points): 7 s on 4 vCPUs (Intel Xeon).", "BoltzTraP2, band interpolation and search for valleys (10 atoms, 14 bands, 235 irreducible k-points): 7 s on 4 vCPUs (Intel Xeon).", "Together these used 4.7 vCPU-hours."]}}